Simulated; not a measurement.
{"formula": "LiCl", "space_group": "P6_3mc", "property": "elastic stiffness", "method": {"name": "r²SCAN, from the stresses under strains of about 1% with the atoms relaxed, at 0 K", "program": "dft", "known_error": "In our tests of r²SCAN on semiconductors and insulators without moments, the bulk modulus was typically 6% from the measured one (167 crystals), and the shear modulus 4%, mostly too high (57)."}, "notes": ["The constants are the independent ones, in Voigt's notation, with x along a and y in the plane of a and b.", "The first three moduli are a polycrystal's, as Hill's means of Reuss's and Voigt's bounds, and they give the sound speeds and the Debye temperature. The hydrostatic bulk modulus is a single crystal's, in the limit of zero pressure. The minimum conductivity is Cahill's estimate of what vibrations alone would carry in the same solid fully disordered, at high temperature, and isn't the crystal's.", "An elastically stable crystal can still have unstable vibrations.", "The remaining notes are on the crystal's structure and ground state.", "The gap of a halide in r²SCAN is typically 25 to 35% too narrow, by our tests."], "values": {"bulk_modulus_GPa": 26.3, "shear_modulus_GPa": 9.2, "young_modulus_GPa": 24.8, "poisson_ratio": 0.34, "elastically_stable": true, "elastic_constants_GPa": {"C11": 38.9, "C12": 21.4, "C13": 19.1, "C33": 39.3, "C44": 9.2}, "density_g_per_cm3": 1.72, "hydrostatic_bulk_modulus_GPa": 26.3, "bulk_modulus_bounds_GPa": [26.3, 26.3], "shear_modulus_bounds_GPa": [9.2, 9.3], "universal_anisotropy_index": 0.03, "bulk_over_shear_modulus": 2.85, "young_moduli_along_x_y_z_GPa": [24.7, 24.7, 27.2], "linear_compressibilities_along_x_y_z_per_TPa": [12.3, 12.3, 13.5], "longitudinal_sound_speed_km_per_s": 4.73, "transverse_sound_speed_km_per_s": 2.32, "mean_sound_speed_km_per_s": 2.6, "debye_temperature_K": 283, "minimum_lattice_thermal_conductivity_W_per_m_K": 0.7}, "measured": ["Measured on LiCl (NaCl structure, Fm-3m): Debye temperature 429 K (from elastic constants, near 0 K).", "Measured on LiCl (Fm-3m): Debye temperature 422 K (calorimetric, limit T to 0 K).", "Measured on LiCl (Fm-3m): Debye temperature 422 K (calorimetric, low-temperature limit).", "Measured on LiCl (Fm-3m): Poisson's ratio 0.245 (298 K).", "Measured on LiCl (NaCl structure, Fm-3m): Poisson's ratio 0.248 (polycrystal, 298 K, Voigt-Reuss-Hill average of single-crystal constants, from single-crystal elastic constants).", "Measured on LiCl (NaCl structure, Fm-3m): Young's modulus 47.97 GPa (polycrystal, 298 K, Voigt-Reuss-Hill average of single-crystal constants, from single-crystal elastic constants).", "Measured on LiCl (Fm-3m): bulk modulus 29.68 GPa (298 K, isothermal).", "Measured on LiCl (Fm-3m): bulk modulus 35.4 GPa (4.2 K).", "Measured on LiCl (rocksalt, Fm-3m): bulk modulus 29.8 GPa (293 K).", "Measured on LiCl (phase not stated): density 2.1244 g/cm³ (100 K).", "Measured on LiCl (rock-salt, Fm-3m): density 2.07 g/cm³.", "Measured on LiCl (rock salt, Fm-3m): density 2.068 g/cm³ (295 K, X-ray density).", "Measured on LiCl (Fm-3m): longitudinal speed of sound 5.26 km/s (298 K).", "Measured on LiCl (rock salt, Fm-3m): longitudinal speed of sound 5.273 km/s (295 K, Hill average of measured single-crystal constants, ultrasonic pulse).", "Measured on LiCl (Fm-3m): shear modulus 19.3 GPa.", "Measured on LiCl (Fm-3m): transverse speed of sound 3.058 km/s (298 K).", "Measured on LiCl (rock salt, Fm-3m): transverse speed of sound 3.108 km/s (300 K, Hill average of measured single-crystal constants, ultrasonic pulse).", "Measured on LiCl (NaCl structure, Fm-3m): transverse speed of sound 3.058 km/s (polycrystal, derived from elastic constants and density, VRH average)."], "structure": {"cell": {"a": 3.895, "c": 6.227}, "sites": [["Li", "2b", "1/3", "2/3", 0], ["Cl", "2b", "1/3", "2/3", 0.3811]], "relaxed_in": "r²SCAN", "starting_structure": "a calculated one from the Materials Cloud three-dimensional crystals database, as copied in the data set Massive Atomic Diversity"}, "ground_state": {"method": "r²SCAN", "program": "dft", "energy_above_hull_meV_per_atom": 0, "magnetic_order": "none"}, "run_times": {"this_property": ["r²SCAN relaxation in a fixed cell for the elastic constants, 4 runs (4 atoms, 320 k-points, 3 steps): 7 to 9 s each on 4 vCPUs, summing to 32 s."]}}